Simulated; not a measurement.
{"formula": "Pd4SnSe8", "space_group": "F-43m", "property": "orbital make-up of the electronic states", "method": {"name": "r²SCAN, with Löwdin's projections of the states", "program": "our DFT code", "known_error": "In our tests on 61 crystals, our DFT code and VASP agreed within 0.05 eV on a centre and 1 point on a share nine times in ten, but another choice of orbitals often changes a share by 10 to 60% of itself, and typically moves a centre by 0.1 eV, or by 0.3 for an early metal's d and 0.7 for a metal's p."}, "notes": ["Our DFT code projects the states on free atoms' orbitals, made orthogonal by Löwdin's method, and our own script averages over energy, so counts and shares are approximate.", "A shell's centre is the mean energy of the middle 80% of its filled states, over all its element's atoms, and its marks are the means around their 10% and 90% points. Its count includes its share of the bonds, so a formally empty shell has one too.", "Energies are from the Fermi level, and states are counted down to −12 eV, or −17 for Sn 5s, Sn 5p and Se 4p. A shell may have gaps between its marks, so its centre is a mean and needn't be a level. Weight in a distant band can pull a mark far out, and the centre too.", "Densities of states are of both spins, and are converged to about 5%, except beside narrow peaks and in dips. Those at the Fermi level are averaged over about 0.1 eV, so beside a steep edge they take in its tail.", "The rest of the states lies in shells that aren't named, such as most elements' outer s, or in no orbital, as between the atoms. Most metals' empty p shells aren't projected on, so their neighbours' counts and shares take in part of that weight.", "These states are calculated without spin–orbit coupling, which would split Se 4p and Sn 5p."], "structure": {"cell": {"a": 10.765}, "sites": [["Pd", "16e", 0.3813, 0.3813, 0.3813], ["Sn", "4a", 0, 0, 0], ["Se", "16e", 0.1419, 0.1419, 0.1419], ["Se", "16e", 0.6148, 0.6148, 0.6148]], "relaxed_in": "r²SCAN", "starting_structure": "a calculated one from the Alexandria database"}, "values": {"filled_shells": {"Pd 4d": {"electrons_per_atom": 8.8, "centre_eV": -3.79, "lower_mark_eV": -5.4, "upper_mark_eV": -1.9}, "Sn 5s": {"electrons_per_atom": 1.5, "centre_eV": -7.57, "lower_mark_eV": -12.5, "upper_mark_eV": -1.9}, "Sn 5p": {"electrons_per_atom": 2.0, "centre_eV": null, "lower_mark_eV": null, "upper_mark_eV": -1.6}, "Se 4p": {"electrons_per_atom": 4.3, "centre_eV": -3.54, "lower_mark_eV": -5.8, "upper_mark_eV": -1.0}}, "states_at_the_fermi_level_per_eV_per_atom": 0.75, "mean_states_per_eV_per_atom_in_ranges_from_the_fermi_level": {"−1.5 to 0 eV": 0.42, "−0.3 to 0 eV": 0.76, "0 to 0.3 eV": 0.46, "0 to 1.5 eV": 0.68}, "shares_at_the_fermi_level_percent": {"Se 4p": 58, "Pd 4d": 30, "Sn 5p": 4, "Sn 5s": 2, "the rest": 6}, "states_at_the_fermi_level_per_eV_per_atom_of_its_element": {"Pd 4d": 0.73, "Sn 5s": 0.22, "Sn 5p": 0.35, "Se 4p": 0.71}}, "ground_state": {"method": "r²SCAN", "program": "our DFT code", "energy_above_hull_meV_per_atom": 102, "magnetic_order": "none"}, "notes_on_the_results": {"notes": ["Part of Sn 5p lies far down, among the s bands, which pull its lower mark down to −13.9 eV, and can pull its centre too, which comes out at −5.10 eV, so neither is given as a value.", "Within 1.5 eV of the Fermi level the density of states, per eV and atom and averaged over about 0.1 eV, is highest (1.32) at +0.80 eV. It stays above half of that from +0.58 to +1.23 eV. Within 1.5 eV of the Fermi level it is lowest (0.027) at −0.90 eV."]}, "run_times": {"this_property": ["Our DFT code, r²SCAN single point with density of states (13 atoms, 6×6×6 k-mesh, 11×11×11 k-mesh for the density of states): 25 s on 16 vCPUs (Intel Xeon)."]}}